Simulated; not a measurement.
{"formula": "VBO3", "space_group": "R-3c", "property": "a magnetic insulator's quasiparticle gap, and each spin's band edges", "method": {"name": "spin-polarised G₀W₀, starting from the crystal as relaxed in r²SCAN+U (U = 1 eV on V)", "program": "VASP 6.6.1; our DFT code", "settings": {"start": "r²SCAN+U"}, "as_run": ["G₀W₀ from r²SCAN+U, by VASP, on its structure and magnetic order from r²SCAN+U, with the screening's full dependence on frequency and without spin–orbit coupling or phonons. The start has a U of 1 eV on V, on which the result depends. G₀W₀'s self-energy takes that term's place.", "The shifts are those of like states in self-consistent r²SCAN+U, at the edges' k-points and others near them in energy. That run has a U of 4 eV, starts from the collinear filling of the d orbitals, and tries no other."], "by_quantity": ["band gap, least direct gap: G₀W₀ from r²SCAN+U", "band gap: G₀W₀ from r²SCAN+U with spin–orbit coupling"], "spin_orbit_shift_from": {"band gap": "r²SCAN+U"}, "in_general": "One step of many-body perturbation theory corrects each spin's band edges, in the ground state's magnetic order. Multiplets and phonons are left out, as is spin–orbit coupling unless named. Against 15 magnets' measured, mostly optical gaps, G₀W₀ from r²SCAN missed by 0.35 eV on average. From HSE06 it was near for Mn²⁺, and otherwise 0.8–1.8 eV too wide. In one more, nearly gapless in r²SCAN, both were far too narrow. VASP calculates every self-energy. Our own scripts extrapolate its results in mesh and basis, carry the basis's effect from state to state by a fit, interpolate between k-points, and add spin–orbit shifts from r²SCAN+U, or else PBEsol+U.", "caveats": ["In tests on several magnets, a second GW code with other pseudopotentials gave gaps up to 0.6 eV wider or narrower, which the stated numerical error doesn't cover."]}, "notes": ["G₀W₀ from r²SCAN+U, by VASP, on its structure and magnetic order from r²SCAN+U, with the screening's full dependence on frequency and without spin–orbit coupling or phonons. The start has a U of 1 eV on V, on which the result depends. G₀W₀'s self-energy takes that term's place."], "structure": {"cell": {"a": 4.628, "c": 14.55}, "sites": [["V", "6b", 0, 0, 0], ["B", "6a", 0, 0, 0.25], ["O", "18e", 0.2976, 0, 0.25]], "relaxed_in": "r²SCAN+U (U = 1 eV on V)", "starting_structure": "a measured one from the Crystallography Open Database"}, "values": {"band_gap_by_G₀W₀_from_r²SCAN+U_in_eV": 2.4, "least_direct_gap_within_one_spin_by_G₀W₀_from_r²SCAN+U_in_eV": 2.46, "splitting_of_the_conduction_edge_between_the_spins_by_G₀W₀_from_r²SCAN+U_in_eV": 1.2, "splitting_of_the_valence_edge_between_the_spins_by_G₀W₀_from_r²SCAN+U_in_eV": 2.54, "edges_in_opposite_spins_by_G₀W₀_from_r²SCAN+U": false, "band_gap_of_the_r²SCAN+U_run_from_which_G₀W₀_starts_in_eV": 1.05, "margin_from_the_conduction_edge_up_to_the_lowest_empty_d_level_by_G₀W₀_from_r²SCAN+U_in_eV": 0, "band_gap_by_G₀W₀_from_r²SCAN+U_with_spin–orbit_coupling_in_eV": 2.41, "splitting_of_the_conduction_edge_between_the_spins_by_G₀W₀_from_r²SCAN+U_with_spin–orbit_coupling_in_eV": 1.19, "margin_from_the_conduction_edge_up_to_the_lowest_empty_d_level_by_G₀W₀_from_r²SCAN+U_with_spin–orbit_coupling_in_eV": 0}, "notes_on_the_results": {"notes": ["Band gap by G₀W₀: 2.40 eV, indirect, from a point near k = (0.02, 0.24, 0.75) to Γ. Both edges belong to the majority spin. The least direct gap within one spin is 2.46 eV, at Γ. Other k-points, in another valley or along a flat band, lie so near an edge in energy that whether the gap is direct is too close to tell. Here k is in the reciprocal axes of the conventional cell.", "The valence top of the majority spin lies 2.54 eV above the other spin's, and the conduction bottom of the majority spin lies 1.20 eV below the other spin's. In r²SCAN+U the two bottoms lie 1.47 eV apart.", "By their charge within the atoms' spheres, at the nearest k-points that were calculated, the states at the top are 72% V d and 16% O p, and those at the bottom 84% V d. Those at the other spin's bottom are 83% V d. In these runs r²SCAN+U's own gap is 1.05 eV. The electrons' permittivity ε∞, in the RPA on r²SCAN+U's orbitals, is 4.6 on the finest mesh. The quasiparticles' weights Z are 0.69 at the top and 0.69 at the bottom.", "Convergence: meshes of 8 and 16 k-points, with the screening and the empty bands cut off at 100 eV, put the two edge states 2.32 eV apart. Extrapolating the mesh changes that by −0.03 eV, and extrapolating the basis by +0.11 eV. These steps are numerical, and only their sum is G₀W₀'s gap. The basis's effect was found on a coarse mesh, with cutoffs of up to 400 eV, and carried to these states by a fit on their orbitals. The gap's numerical error is about ±0.11 eV, mostly from the basis. The error of the conduction bottoms' distance is about ±0.11 eV.", "With spin–orbit coupling and the spins along c, the gap is 2.41 eV and the two spins' conduction bottoms lie 1.19 eV apart. The shifts are those of like states in self-consistent r²SCAN+U, at the edges' k-points and others near them in energy. That run has a U of 4 eV, starts from the collinear filling of the d orbitals, and tries no other."], "on_the_method": {"caveats": ["The gap's numerical error is about ±0.11 eV, mostly from the basis.", "The error of the conduction bottoms' distance is about ±0.11 eV."], "uncertainty_of_the_calculation": {"band gap": "0.11 eV"}}}, "run_times": {"this_calculation": ["Our DFT code, r²SCAN+U single point with band energies (10 atoms, 8×8×8 k-mesh, bands at 2 k-points, spin-polarised): 8 s on 4 vCPUs (AMD EPYC)."]}}